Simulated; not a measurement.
{"material": "amorphous SiO₂/largely crystalline HfO₂ with an oxide layer of 50% Ce and 50% Gd, at 10.9×10¹⁴ cations/cm²", "family": "thinner and thicker dipole layers between amorphous silica and largely crystalline hafnia", "design": {"dopant": "Ce", "codopant": "Gd", "share": 50, "cations": 12}, "added_cations_1e14_per_cm2": {"Ce": 5.44, "Gd": 5.44}, "method": "Learned potentials made this structure. NEP89 quenched the two films, and PET-MAD relaxed them, and then, with every mass set to 25 u, melted the middle of the stack at 5000 K, held it at 3200 K for 4.5 ps, cooled it to 1400 K in 9 ps and then to 100 K, and relaxed it. r²SCAN in VASP at 420 eV (PAW, Γ point, dipole correction) then relaxed it for up to 12 steps, towards 0.12 eV/Å. Atoms tagged 0 stayed where the potentials put them, and those tagged 2 moved as one body. A threshold shift is the vacuum step of a blank, which is the same stack with a layer of HfO₂, less this stack's. The learned potential is poor for open 4f shells, so it melted Y in place of Gd, and only the DFT relaxation tells the two apart. There Gd is trivalent, with its 4f electrons held in the core, so their levels are left out of the gap. Our DFT code has no PAW file of Eu, Gd or Yb with 4f in the core, so VASP calculated these cells. The undoped ones are our DFT code's. The blank's layer has as many cations as this one. What HSE06 adds to the blank is taken from a blank with eight. No cell was tested for whether bonds still join the silica to the hafnia.", "check_against_measurements": "At this dose the method failed its check. With La, Al and Y, mean shifts from the blank were 0.37 V off, where predicting no shift gives 0.29, though the three came out in the measured order. From the stack with no layer, which wasn't the check's zero, they were 0.20 V off. The measured values were interpolated or scaled from other doses, and the other elements and quantities are unchecked at this one. No measured shift was compared for Ce. Measured with Gd alone, in other stacks: about −0.35 V from a cap of unknown dose, though +0.11 V without the gate's silicon overlayer (Caraveo-Frescas et al., Applied Physics Letters, 2012).", "limits": "There is no silicon channel, gate metal or fixed charge, and the layer was put at the interface by hand. The potentials have no explicit long-range electrostatics. PET-MAD's energies favour large dipoles more than r²SCAN's do, so it probably exaggerates differences between layers. The slab's free faces can set its gap. The melt's height is fixed by an assumed volume for each oxide, which the added thickness mostly repeats.", "note": "This is one small glass. Its step scatters from glass to glass by 0.6 to 1.2 V, depending on the layer, so only the mean of many is a prediction. A state's shares are of its weight inside VASP's PAW spheres, and another division would give other shares.", "zero_of_the_shifts": "The blank only adds HfO₂ to HfO₂, which should shift nothing, yet its vacuum step lies 0.41 ± 0.05 V from that of the stack with no layer, for an unknown cause. So the zero of these shifts is unsure by about that much, and those from the blank were mostly more negative than the measured ones.", "threshold_shift_of_all_cells_V": {"mean": -0.702, "standard_error": 0.07, "cells": 125, "mean_from_the_stack_with_no_layer": -0.285}, "r2SCAN": {"vacuum_step_hafnia_less_silica_eV": -1.671, "slab_gap_eV": 1.245, "highest_filled_state_shares": {"Si": 0.0, "O": 0.86, "Hf": 0.0, "Gd": 0.13, "Ce": 0.01}, "lowest_empty_state_shares": {"Si": 0.0, "O": 0.02, "Hf": 0.0, "Gd": 0.0, "Ce": 0.98}, "threshold_shift_V": -0.091, "largest_force_left_eV_per_angstrom": 0.341, "dopants": {"Ce": {"effective_coordination_number": 5.62, "oxygen_bond_angstrom": 2.273, "share_of_its_oxygens_on_Si": 0.58, "share_of_its_oxygens_on_Hf": 0.29}, "Gd": {"effective_coordination_number": 5.55, "oxygen_bond_angstrom": 2.315, "share_of_its_oxygens_on_Si": 0.38, "share_of_its_oxygens_on_Hf": 0.48}}, "Si_O_Si_bridges": 38, "oxygens_on_one_Si": 20, "O_O_bonds": 0}, "structure_from_the_learned_potentials": {"cell_angstrom": [10.5, 10.5, 30.0], "elements": "Si O O Si O O O O O O O O O O Si O O O O Si O Si O Si O O O Si O O Si O Si Si O O O O O Si O O Si Si Si Si Si O O O O O O Si Si O O O Si Si Si Si O O O O O O Si Si O O O O Hf O O Hf Hf O O Hf O O O O O Hf Hf O O Hf Hf O O Hf O O O O O Hf O O O Hf Hf Hf O O Hf O O O Hf O O O O O O O O Hf O Hf Hf Hf Hf O O O O O O O O Hf Hf Hf Hf O O O O O O O Gd Gd Ce O O Gd Gd Ce Ce Gd Ce O O O O O O Ce O O O O O O Ce Gd O O O", "tags": "100111110011010010000000101011011001100100010100000110010011110011111001221221222221111112221121211121212221121212221122112211212111221212221111111111111111111111111111111111111", "positions_angstrom": [[5.345, 5.017, 9.599], [6.033, 1.217, 6.047], [3.886, 8.082, 8.363], [2.912, 4.796, 11.422], [9.229, 0.432, 12.441], [0.581, 8.929, 13.954], [9.722, 0.509, 9.748], [3.823, 4.761, 10.08], [4.447, 2.524, 7.774], [1.002, 2.716, 5.011], [10.013, 7.446, 11.092], [5.138, 9.6, 10.18], [8.086, 0.843, 7.733], [1.482, 7.729, 9.482], [3.244, 1.565, 8.304], [6.092, 9.52, 7.58], [3.346, 8.916, 15.867], [9.304, 9.105, 7.782], [6.905, 5.936, 5.776], [1.547, 9.244, 5.614], [5.449, 5.414, 8.026], [9.769, 4.477, 8.243], [0.288, 3.91, 7.143], [2.596, 6.413, 5.737], [4.667, 2.817, 17.581], [10.462, 9.365, 5.335], [6.066, 0.499, 12.55], [6.982, 0.121, 6.75], [6.302, 3.704, 9.86], [5.859, 6.294, 10.455], [2.14, 1.703, 5.625], [5.79, 2.36, 14.644], [2.505, 8.683, 17.214], [4.805, 9.402, 8.55], [7.857, 9.764, 5.681], [8.876, 3.345, 8.931], [3.574, 8.602, 18.552], [8.753, 5.523, 7.553], [1.642, 5.239, 5.139], [2.029, 1.9, 11.28], [5.622, 3.816, 5.875], [9.032, 7.354, 5.718], [8.516, 5.862, 5.989], [5.577, 9.656, 11.786], [4.952, 2.414, 6.223], [9.576, 1.322, 11.147], [9.152, 8.893, 6.147], [4.192, 6.049, 5.718], [2.104, 0.169, 5.073], [2.278, 7.878, 5.032], [9.487, 4.816, 5.128], [2.325, 0.634, 12.174], [7.833, 9.248, 9.769], [5.515, 5.344, 6.39], [2.284, 7.912, 8.115], [6.772, 8.504, 12.012], [2.138, 6.531, 7.292], [2.01, 1.713, 7.261], [8.701, 10.206, 8.812], [8.243, 5.384, 14.239], [0.645, 6.587, 10.289], [7.896, 3.644, 10.205], [3.814, 0.082, 8.141], [1.738, 9.137, 7.218], [0.048, 5.467, 9.274], [0.418, 2.198, 11.185], [5.927, 10.24, 17.281], [2.579, 3.307, 11.884], [3.084, 5.393, 14.268], [0.465, 4.179, 5.553], [3.65, 2.209, 5.276], [8.779, 3.914, 13.816], [7.426, 10.007, 24.923], [2.179, 2.996, 24.94], [7.615, 8.126, 20.768], [2.179, 10.001, 24.928], [4.622, 6.493, 24.989], [2.218, 8.283, 20.856], [6.051, 2.996, 23.449], [9.866, 3.0, 24.986], [7.426, 3.003, 24.917], [0.806, 10.001, 23.457], [9.868, 6.503, 24.98], [8.834, 9.825, 20.541], [9.078, 1.753, 19.38], [6.336, 9.989, 21.258], [3.682, 2.81, 21.104], [5.097, 2.872, 19.535], [7.561, 4.88, 20.907], [2.178, 6.503, 24.939], [4.622, 2.991, 24.984], [0.808, 3.002, 23.466], [2.664, 4.794, 20.953], [6.625, 2.977, 21.261], [10.191, 4.751, 23.171], [5.038, 9.994, 19.431], [2.215, 8.249, 22.977], [1.149, 1.292, 19.286], [0.599, 8.219, 19.552], [3.667, 5.498, 17.398], [7.463, 8.25, 22.972], [10.23, 6.298, 19.747], [10.189, 8.252, 23.165], [1.083, 6.464, 21.398], [2.218, 4.753, 22.984], [8.721, 8.251, 24.554], [3.47, 1.244, 24.562], [7.75, 1.059, 20.85], [6.308, 6.519, 21.252], [7.464, 4.759, 22.968], [2.452, 1.177, 20.872], [4.622, 9.993, 24.987], [8.976, 9.968, 17.719], [9.868, 10.001, 24.98], [8.718, 1.251, 24.551], [7.462, 1.252, 22.965], [8.525, 7.086, 18.785], [8.875, 6.636, 21.242], [10.19, 1.254, 23.167], [4.935, 1.244, 23.165], [3.797, 1.141, 19.194], [9.969, 4.965, 18.04], [4.94, 4.747, 23.174], [3.47, 8.243, 24.562], [1.452, 4.927, 19.386], [8.044, 5.168, 17.455], [8.718, 4.751, 24.554], [10.42, 10.103, 19.085], [6.052, 9.997, 23.454], [1.125, 3.002, 21.224], [3.606, 9.839, 20.92], [1.056, 10.091, 21.313], [2.214, 1.256, 22.977], [4.938, 8.245, 23.171], [6.736, 4.542, 19.103], [7.428, 6.502, 24.933], [3.196, 4.011, 15.116], [0.809, 6.502, 23.462], [6.057, 6.497, 23.459], [3.474, 4.744, 24.567], [0.202, 3.176, 19.291], [9.385, 4.351, 20.372], [1.601, 7.325, 17.228], [7.523, 3.42, 16.743], [6.379, 6.346, 17.118], [2.708, 1.84, 9.78], [8.785, 5.904, 15.693], [1.554, 9.988, 17.581], [7.39, 8.416, 17.131], [9.38, 8.732, 12.97], [5.342, 0.071, 15.1], [1.618, 5.918, 14.625], [3.478, 6.748, 20.685], [5.227, 4.207, 15.953], [2.712, 1.583, 17.229], [1.544, 5.257, 16.742], [7.567, 2.088, 13.639], [2.449, 9.779, 13.852], [7.826, 7.153, 10.47], [7.678, 0.664, 15.244], [8.246, 6.697, 13.232], [4.447, 9.032, 12.865], [4.309, 4.666, 19.811], [6.292, 8.384, 19.178], [3.424, 0.901, 15.251], [5.766, 7.119, 13.636], [6.504, 8.536, 15.04], [1.172, 3.087, 17.407], [1.635, 5.759, 11.244], [8.282, 5.078, 10.798], [4.276, 6.334, 14.91], [6.598, 5.16, 14.357], [4.854, 6.456, 18.803], [7.693, 1.315, 17.38], [3.673, 5.446, 12.715], [6.43, 1.176, 19.347], [8.244, 2.359, 11.158]]}, "structure_after_r2SCAN": {"cell_angstrom": [10.5, 10.5, 30.0], "elements": "Si O O Si O O O O O O O O O O Si O O O O Si O Si O Si O O O Si O O Si O Si Si O O O O O Si O O Si Si Si Si Si O O O O O O Si Si O O O Si Si Si Si O O O O O O Si Si O O O O Hf O O Hf Hf O O Hf O O O O O Hf Hf O O Hf Hf O O Hf O O O O O Hf O O O Hf Hf Hf O O Hf O O O Hf O O O O O O O O Hf O Hf Hf Hf Hf O O O O O O O O Hf Hf Hf Hf O O O O O O O Gd Gd Ce O O Gd Gd Ce Ce Gd Ce O O O O O O Ce O O O O O O Ce Gd O O O", "tags": "100111110011010010000000101011011001100100010100000110010011110011111001221221222221111112221121211121212221121212221122112211212111221212221111111111111111111111111111111111111", "positions_angstrom": [[5.37, 5.03, 9.598], [6.033, 1.217, 6.047], [3.886, 8.082, 8.363], [2.941, 4.73, 11.338], [9.256, 0.558, 12.45], [0.305, 9.008, 14.057], [9.743, 0.533, 9.741], [3.829, 4.73, 9.992], [4.447, 2.524, 7.774], [1.002, 2.716, 5.011], [10.027, 7.396, 11.018], [5.158, 9.573, 10.155], [8.086, 0.843, 7.733], [1.538, 7.704, 9.511], [3.244, 1.565, 8.304], [6.092, 9.52, 7.58], [3.367, 8.579, 15.609], [9.304, 9.105, 7.782], [6.905, 5.936, 5.776], [1.547, 9.244, 5.614], [5.449, 5.414, 8.026], [9.769, 4.477, 8.243], [0.288, 3.91, 7.143], [2.596, 6.413, 5.737], [4.841, 2.506, 17.351], [10.462, 9.365, 5.335], [6.182, 0.336, 12.526], [6.982, 0.121, 6.75], [6.304, 3.694, 9.837], [5.913, 6.26, 10.513], [2.14, 1.703, 5.625], [5.963, 2.007, 14.662], [2.622, 8.3, 16.999], [4.805, 9.402, 8.55], [7.857, 9.764, 5.681], [8.867, 3.319, 8.88], [3.775, 8.257, 18.263], [8.753, 5.523, 7.553], [1.642, 5.239, 5.139], [2.046, 1.858, 11.277], [5.622, 3.816, 5.875], [9.032, 7.354, 5.718], [8.516, 5.862, 5.989], [5.666, 9.544, 11.704], [4.952, 2.414, 6.223], [9.603, 1.378, 11.112], [9.152, 8.893, 6.147], [4.192, 6.049, 5.718], [2.104, 0.169, 5.073], [2.278, 7.878, 5.032], [9.487, 4.816, 5.128], [2.272, 0.549, 12.136], [7.83, 9.295, 9.753], [5.515, 5.344, 6.39], [2.284, 7.912, 8.115], [6.891, 8.426, 11.898], [2.138, 6.531, 7.292], [2.01, 1.713, 7.261], [8.72, 10.228, 8.803], [8.396, 5.306, 14.046], [0.687, 6.546, 10.276], [7.896, 3.635, 10.155], [3.814, 0.082, 8.141], [1.738, 9.137, 7.218], [0.084, 5.445, 9.25], [0.453, 2.239, 11.16], [6.073, 9.893, 16.99], [2.655, 3.254, 11.872], [3.257, 5.315, 14.122], [0.465, 4.179, 5.553], [3.65, 2.209, 5.276], [9.161, 3.914, 13.712], [7.669, 9.634, 24.616], [2.421, 2.623, 24.633], [7.83, 7.737, 20.472], [2.421, 9.628, 24.621], [4.864, 6.12, 24.682], [2.388, 7.928, 20.573], [6.294, 2.623, 23.142], [10.108, 2.627, 24.679], [7.668, 2.631, 24.609], [1.048, 9.629, 23.149], [10.11, 6.13, 24.673], [9.01, 9.442, 20.275], [9.304, 1.348, 19.131], [6.532, 9.62, 20.968], [3.868, 2.45, 20.796], [5.315, 2.512, 19.272], [7.779, 4.503, 20.608], [2.421, 6.13, 24.632], [4.865, 2.618, 24.677], [1.05, 2.63, 23.158], [2.896, 4.419, 20.666], [6.838, 2.601, 20.99], [10.434, 4.378, 22.864], [5.255, 9.636, 19.138], [2.457, 7.876, 22.669], [1.367, 0.941, 19.036], [0.712, 7.874, 19.349], [3.82, 5.125, 17.208], [7.705, 7.878, 22.664], [10.441, 5.932, 19.481], [10.432, 7.879, 22.858], [1.297, 6.083, 21.103], [2.46, 4.381, 22.676], [8.963, 7.878, 24.246], [3.713, 0.871, 24.254], [7.942, 0.672, 20.571], [6.532, 6.139, 20.936], [7.707, 4.386, 22.66], [2.68, 0.797, 20.588], [4.864, 9.621, 24.68], [9.147, 9.583, 17.48], [10.11, 9.628, 24.672], [8.96, 0.878, 24.243], [7.704, 0.879, 22.658], [8.661, 6.641, 18.567], [9.093, 6.254, 20.973], [10.433, 0.882, 22.859], [5.177, 0.872, 22.858], [4.027, 0.769, 18.94], [10.168, 4.627, 17.756], [5.182, 4.374, 22.867], [3.713, 7.87, 24.255], [1.663, 4.527, 19.121], [8.236, 4.778, 17.211], [8.96, 4.378, 24.246], [10.586, 9.772, 18.85], [6.295, 9.624, 23.147], [1.336, 2.634, 20.958], [3.788, 9.455, 20.611], [1.262, 9.736, 21.027], [2.457, 0.883, 22.67], [5.181, 7.872, 22.864], [7.038, 4.017, 18.789], [7.67, 6.13, 24.625], [3.322, 3.862, 14.85], [1.051, 6.129, 23.155], [6.3, 6.124, 23.152], [3.716, 4.372, 24.26], [0.41, 2.802, 19.053], [9.603, 3.983, 20.096], [1.738, 6.936, 17.132], [7.914, 3.067, 16.297], [6.502, 5.884, 16.915], [2.72, 1.814, 9.784], [8.756, 5.887, 15.553], [1.678, 9.594, 17.408], [7.603, 7.983, 16.821], [8.85, 9.067, 13.45], [5.434, -0.209, 14.791], [1.822, 5.886, 14.493], [3.65, 6.402, 20.392], [5.362, 3.988, 15.754], [2.863, 1.184, 17.006], [1.728, 4.888, 16.525], [7.816, 2.146, 13.697], [2.309, 9.466, 13.683], [7.997, 7.165, 10.384], [7.999, 0.315, 14.928], [8.282, 6.616, 13.063], [4.563, 8.854, 12.761], [4.632, 4.334, 19.649], [6.492, 8.025, 18.89], [3.477, 0.549, 14.98], [5.884, 6.823, 13.263], [6.768, 8.287, 14.715], [1.347, 2.722, 17.173], [1.656, 5.69, 11.232], [8.328, 5.06, 10.724], [4.544, 6.121, 14.758], [6.797, 4.777, 14.007], [5.026, 6.144, 18.585], [7.865, 0.942, 17.107], [3.796, 5.412, 12.561], [6.629, 0.811, 19.079], [8.255, 2.384, 11.141]]}, "run_times": ["melt and quench of 2 cells with the learned potential PET-MAD, 64 runs (177 atoms): 2,506 to 5,642 s each on 4 vCPUs (AMD EPYC, Intel Xeon).", "r²SCAN relaxation in VASP, 128 runs (177 atoms): 2,319 to 20,330 s each on 16 vCPUs (AMD EPYC, Intel Xeon).", "HSE06 single point in VASP, 4 runs (177 atoms): 1,984 to 5,320 s each on 16 vCPUs (AMD EPYC)."]}